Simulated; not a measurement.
{"material": "amorphous SiO₂/largely crystalline HfO₂ with an oxide layer of 75% Ba and 25% V", "family": "dipole layers between amorphous silica and largely crystalline hafnia", "design": {"dopant": "V", "codopant": "Ba", "share": 75}, "added_cations_1e14_per_cm2": {"Ba": 5.44, "V": 1.81}, "method": "Learned potentials made this structure. NEP89 quenched the two films, and PET-MAD relaxed them, and then, with every mass set to 25 u, melted the middle of the stack at 5000 K, held it at 3200 K for 4.5 ps, cooled it to 1400 K in 9 ps and then to 100 K, and relaxed it. r²SCAN at 500 eV (PAW, Γ point, dipole correction) then relaxed it for up to 12 steps, towards 0.12 eV/Å. Atoms tagged 0 stayed where the potentials put them, and those tagged 2 moved as one body. The undoped stacks' and crystalline oxides' values were calculated beforehand in the DFT code, with the same PAW files. A threshold shift is the vacuum step of a blank, which is the same stack with a layer of HfO₂, less this stack's.", "check_against_measurements": "This method missed its check: for six elements, differences between mean shifts were 0.32 V off, where 0.25 was allowed and predicting no change gives 0.44. That supports a large change's direction, and not its size. The other quantities are unchecked. No measured shift was compared for Ba. No measured shift was compared for V.", "limits": "There is no silicon channel, gate metal or fixed charge, and the layer was put at the interface by hand. The potentials have no explicit long-range electrostatics. PET-MAD's energies favour large dipoles more than r²SCAN's do, so it probably exaggerates differences between layers. The slab's free faces can set its gap. The melt's height is fixed by an assumed volume for each oxide, which the added thickness mostly repeats.", "note": "This is one small glass. Its step scatters from glass to glass by 0.6 to 1.2 V, depending on the layer, so only the mean of many is a prediction. A state's shares are as the DFT code divides it among the atoms, and another division would give other shares.", "zero_of_the_shifts": "The blank only adds HfO₂ to HfO₂, which should shift nothing, yet its vacuum step lies 0.26 ± 0.05 V from that of the stack with no layer, for an unknown cause. So the zero of these shifts is unsure by about that much, and those from the blank were mostly more negative than the measured ones.", "threshold_shift_of_all_cells_V": {"mean": -1.229, "standard_error": 0.091, "cells": 128, "mean_from_the_stack_with_no_layer": -0.965}, "r2SCAN": {"vacuum_step_hafnia_less_silica_eV": -0.768, "slab_gap_eV": 2.828, "highest_filled_state_shares": {"Si": 0.02, "O": 0.95, "Hf": 0.01, "V": 0.0, "Ba": 0.02}, "lowest_empty_state_shares": {"Si": 0.0, "O": 0.28, "Hf": 0.04, "V": 0.67, "Ba": 0.01}, "threshold_shift_V": -1.254, "largest_force_left_eV_per_angstrom": 0.117, "dopants": {"Ba": {"effective_coordination_number": 5.63, "oxygen_bond_angstrom": 2.739, "share_of_its_oxygens_on_Si": 0.56, "share_of_its_oxygens_on_Hf": 0.36}, "V": {"effective_coordination_number": 3.81, "oxygen_bond_angstrom": 1.712, "share_of_its_oxygens_on_Si": 0.12, "share_of_its_oxygens_on_Hf": 0.5}}, "Si_O_Si_bridges": 43, "oxygens_on_one_Si": 10, "O_O_bonds": 0}, "structure_from_the_learned_potentials": {"cell_angstrom": [10.5, 10.5, 30.0], "elements": "Si O Si O Si O Si Si O O O Si O Si O O O Si O O O O Si O Si O O O O Si O O O O O O Si Si Si Si Si O O O O O Si O O O O O O O O O Si O O O Si Si O O O Si O Si O O Si Si O O Hf Hf O O Hf O Hf O O O O Hf Hf O Hf O Hf O O Hf O O O O O Hf O Hf O O O O Hf O O O O Hf O O Hf O O Hf Hf O O Hf O Hf Hf O Hf O O O Hf O O O Hf O O O O O O Hf Hf O V Ba Ba Ba O O O O O O Ba O O O O Ba V Ba O", "tags": "0101000011111101111111011001100100101110100001111000001000010100110100101212211221211221122211122111212111112212111122111222121212212212221212221111111111111111111", "positions_angstrom": [[3.743, 9.258, 7.4], [5.15, 4.376, 10.738], [0.996, 9.025, 6.558], [5.067, 8.652, 14.635], [5.669, 6.847, 7.566], [3.729, 0.395, 7.613], [1.188, 6.043, 6.239], [9.689, 3.949, 6.007], [6.891, 2.621, 11.419], [1.431, 8.198, 12.684], [8.368, 1.794, 13.472], [8.718, 0.824, 9.338], [1.59, 7.272, 10.261], [1.436, 4.122, 10.983], [6.398, 7.084, 8.991], [2.755, 1.249, 13.319], [4.078, 2.124, 11.352], [4.111, 2.146, 13.039], [0.16, 4.476, 10.037], [8.661, 9.705, 9.574], [3.667, 7.022, 12.161], [1.059, 2.824, 11.886], [3.985, 4.706, 6.36], [7.333, 10.315, 11.81], [1.227, 1.792, 13.2], [5.349, 4.508, 5.434], [6.988, 3.467, 7.268], [9.008, 1.446, 10.802], [0.683, 2.605, 14.444], [10.188, 5.199, 8.673], [9.614, 4.097, 7.635], [9.631, 8.991, 11.953], [8.946, 6.193, 8.958], [3.477, 3.138, 6.599], [1.525, 5.411, 12.022], [4.702, 2.614, 8.68], [5.343, 9.466, 15.999], [6.515, 4.204, 11.629], [4.199, 3.207, 10.15], [4.295, 1.884, 7.296], [7.852, 1.448, 12.018], [2.595, 9.152, 6.25], [4.532, 5.652, 7.61], [8.241, 4.316, 5.302], [0.747, 9.041, 8.169], [2.704, 3.873, 10.014], [2.136, 6.95, 11.809], [7.679, 7.719, 10.995], [6.668, 4.618, 13.161], [8.18, 1.117, 6.264], [0.695, 7.567, 5.892], [9.844, 1.242, 8.273], [0.072, 10.287, 6.07], [0.232, 5.026, 5.421], [1.416, 9.792, 10.6], [2.716, 5.594, 5.835], [6.854, 4.629, 6.117], [5.634, 1.477, 6.483], [7.288, 1.22, 8.675], [10.449, 7.845, 17.133], [9.772, 1.103, 6.622], [8.307, 9.199, 11.068], [5.046, 8.304, 7.063], [3.22, 8.6, 8.793], [4.008, 3.476, 13.926], [7.637, 6.507, 9.888], [6.85, 6.189, 6.626], [1.711, 8.662, 9.432], [0.929, 5.877, 7.85], [10.278, 2.436, 5.823], [0.668, 9.487, 12.041], [7.044, 1.832, 7.178], [6.763, 10.159, 19.066], [3.045, 3.013, 22.685], [5.526, 1.238, 19.556], [1.796, 6.505, 24.272], [5.899, 4.76, 24.695], [6.65, 2.818, 18.904], [2.821, 9.912, 20.584], [0.649, 4.756, 24.698], [1.796, 3.007, 24.272], [4.171, 1.296, 21.1], [8.294, 3.007, 22.686], [6.66, 10.408, 15.954], [9.716, 10.061, 19.001], [9.708, 8.255, 23.167], [7.046, 3.008, 24.272], [1.536, 6.443, 19.009], [2.804, 3.043, 20.571], [0.652, 8.256, 24.692], [4.458, 8.259, 23.167], [5.573, 10.009, 22.882], [1.668, 4.788, 20.869], [5.309, 4.507, 18.863], [3.947, 10.403, 16.428], [0.651, 1.258, 24.694], [8.293, 6.511, 22.685], [6.958, 1.31, 20.963], [1.305, 1.14, 17.348], [5.394, 8.424, 19.163], [3.092, 4.761, 24.644], [8.155, 6.493, 20.637], [0.322, 6.504, 22.882], [1.675, 1.114, 20.498], [4.198, 8.278, 21.009], [1.657, 8.266, 20.752], [8.208, 10.052, 20.5], [6.968, 4.952, 20.146], [0.324, 3.008, 22.881], [3.042, 10.007, 22.684], [6.974, 8.068, 20.368], [9.709, 4.756, 23.168], [9.428, 3.025, 19.031], [4.183, 4.656, 20.939], [0.206, 1.439, 19.174], [9.452, 8.328, 20.996], [8.343, 1.261, 24.643], [1.795, 10.006, 24.269], [0.262, 8.138, 19.201], [9.459, 1.278, 20.944], [4.244, 10.118, 19.17], [9.709, 1.258, 23.168], [5.9, 1.258, 24.697], [7.044, 6.508, 24.27], [8.03, 3.058, 20.484], [3.093, 8.258, 24.642], [2.935, 6.462, 20.527], [3.093, 1.26, 24.637], [1.952, 6.139, 15.691], [8.34, 4.759, 24.64], [4.458, 4.759, 23.168], [9.416, 4.704, 21.043], [8.344, 8.258, 24.644], [8.293, 10.009, 22.686], [0.246, 4.811, 19.335], [5.572, 3.008, 22.883], [3.043, 6.508, 22.685], [5.901, 8.261, 24.694], [4.099, 2.837, 18.997], [0.32, 10.007, 22.882], [5.486, 8.341, 17.194], [4.461, 1.258, 23.166], [7.047, 10.008, 24.273], [5.572, 6.51, 22.88], [2.235, 10.211, 16.961], [4.575, 6.039, 14.594], [9.462, 4.366, 13.397], [2.332, 3.468, 16.339], [5.338, 1.212, 13.452], [1.443, 3.162, 18.996], [0.135, 4.906, 17.196], [9.805, 6.393, 14.955], [1.898, 9.344, 18.472], [4.514, 6.494, 19.141], [9.161, 9.545, 15.497], [7.545, 5.151, 10.754], [9.437, 6.503, 19.151], [1.42, 9.563, 15.732], [5.168, 4.541, 16.946], [4.665, 9.483, 12.344], [0.376, 6.362, 16.257], [6.365, 2.449, 15.331], [0.51, 0.329, 12.919]]}, "structure_after_r2SCAN": {"cell_angstrom": [10.5, 10.5, 30.0], "elements": "Si O Si O Si O Si Si O O O Si O Si O O O Si O O O O Si O Si O O O O Si O O O O O O Si Si Si Si Si O O O O O Si O O O O O O O O O Si O O O Si Si O O O Si O Si O O Si Si O O Hf Hf O O Hf O Hf O O O O Hf Hf O Hf O Hf O O Hf O O O O O Hf O Hf O O O O Hf O O O O Hf O O Hf O O Hf Hf O O Hf O Hf Hf O Hf O O O Hf O O O Hf O O O O O O Hf Hf O V Ba Ba Ba O O O O O O Ba O O O O Ba V Ba O", "tags": "0101000011111101111111011001100100101110100001111000001000010100110100101212211221211221122211122111212111112212111122111222121212212212221212221111111111111111111", "positions_angstrom": [[3.743, 9.258, 7.4], [5.104, 4.321, 10.766], [0.996, 9.025, 6.558], [5.367, 8.584, 14.138], [5.669, 6.847, 7.566], [3.729, 0.395, 7.613], [1.188, 6.043, 6.239], [9.689, 3.949, 6.007], [6.87, 2.55, 11.346], [1.423, 8.081, 12.619], [8.398, 1.718, 13.383], [8.717, 0.786, 9.318], [1.541, 7.21, 10.194], [1.449, 4.056, 10.912], [6.398, 7.084, 8.991], [2.786, 1.192, 13.255], [4.045, 2.0, 11.223], [4.166, 2.03, 12.9], [0.142, 4.445, 10.023], [8.664, 9.66, 9.525], [3.69, 6.992, 11.953], [1.1, 2.711, 11.749], [3.985, 4.706, 6.36], [7.335, 10.255, 11.723], [1.256, 1.711, 13.086], [5.349, 4.508, 5.434], [6.988, 3.467, 7.268], [9.011, 1.404, 10.774], [0.682, 2.549, 14.29], [10.188, 5.199, 8.673], [9.614, 4.097, 7.635], [9.65, 8.94, 11.897], [8.946, 6.193, 8.958], [3.477, 3.138, 6.599], [1.572, 5.324, 11.957], [4.702, 2.614, 8.68], [5.609, 9.316, 15.547], [6.514, 4.13, 11.564], [4.172, 3.172, 10.124], [4.295, 1.884, 7.296], [7.825, 1.375, 11.957], [2.595, 9.152, 6.25], [4.532, 5.652, 7.61], [8.241, 4.316, 5.302], [0.747, 9.041, 8.169], [2.696, 3.843, 9.918], [2.147, 6.865, 11.725], [7.694, 7.66, 10.988], [6.762, 4.555, 13.076], [8.18, 1.117, 6.264], [0.695, 7.567, 5.892], [9.844, 1.242, 8.273], [0.072, 10.287, 6.07], [0.232, 5.026, 5.421], [1.459, 9.741, 10.586], [2.716, 5.594, 5.835], [6.854, 4.629, 6.117], [5.634, 1.477, 6.483], [7.288, 1.22, 8.675], [10.724, 7.662, 16.697], [9.772, 1.103, 6.622], [8.322, 9.141, 11.022], [5.046, 8.304, 7.063], [3.22, 8.6, 8.793], [4.113, 3.411, 13.689], [7.629, 6.469, 9.869], [6.85, 6.189, 6.626], [1.706, 8.617, 9.414], [0.929, 5.877, 7.85], [10.278, 2.436, 5.823], [0.699, 9.394, 12.003], [7.044, 1.832, 7.178], [7.026, 9.874, 18.548], [3.316, 2.735, 22.151], [5.793, 0.957, 19.029], [2.067, 6.226, 23.737], [6.17, 4.481, 24.161], [6.909, 2.54, 18.366], [3.094, 9.64, 20.06], [0.92, 4.477, 24.164], [2.067, 2.729, 23.737], [4.439, 1.017, 20.566], [8.565, 2.728, 22.152], [6.925, 10.244, 15.636], [9.953, 9.79, 18.469], [9.979, 7.977, 22.633], [7.317, 2.729, 23.738], [1.804, 6.179, 18.488], [3.058, 2.749, 20.044], [0.923, 7.977, 24.158], [4.729, 7.981, 22.633], [5.844, 9.73, 22.348], [1.941, 4.511, 20.335], [5.569, 4.244, 18.429], [4.23, 10.248, 15.997], [0.922, 0.979, 24.16], [8.564, 6.232, 22.151], [7.227, 1.03, 20.427], [1.502, 0.86, 16.809], [5.65, 8.145, 18.639], [3.363, 4.482, 24.11], [8.425, 6.211, 20.114], [0.593, 6.225, 22.348], [1.943, 0.844, 19.98], [4.476, 8.015, 20.478], [1.935, 7.982, 20.268], [8.471, 9.769, 19.965], [7.254, 4.665, 19.629], [0.595, 2.729, 22.347], [3.314, 9.728, 22.15], [7.259, 7.774, 19.8], [9.98, 4.477, 22.634], [9.678, 2.73, 18.474], [4.454, 4.373, 20.407], [0.473, 1.159, 18.651], [9.72, 8.056, 20.476], [8.614, 0.982, 24.109], [2.066, 9.727, 23.735], [0.534, 7.876, 18.73], [9.727, 1.009, 20.411], [4.515, 9.839, 18.65], [9.98, 0.98, 22.634], [6.172, 0.979, 24.163], [7.316, 6.23, 23.736], [8.311, 2.765, 19.945], [3.364, 7.979, 24.108], [3.191, 6.197, 20.005], [3.364, 0.981, 24.103], [2.168, 5.988, 15.204], [8.611, 4.48, 24.106], [4.729, 4.48, 22.634], [9.688, 4.412, 20.506], [8.615, 7.98, 24.11], [8.564, 9.731, 22.152], [0.504, 4.543, 18.815], [5.843, 2.73, 22.349], [3.314, 6.23, 22.151], [6.172, 7.982, 24.16], [4.354, 2.554, 18.473], [0.591, 9.728, 22.348], [5.681, 8.087, 16.657], [4.732, 0.979, 22.632], [7.318, 9.73, 23.738], [5.843, 6.231, 22.346], [2.521, 9.974, 16.493], [4.793, 6.02, 14.378], [9.488, 4.254, 13.202], [2.574, 3.312, 15.933], [5.389, 1.084, 13.269], [1.688, 2.883, 18.481], [0.346, 4.711, 16.683], [10.001, 6.329, 14.532], [2.156, 9.129, 18.026], [4.767, 6.233, 18.642], [9.39, 9.425, 15.229], [7.501, 5.071, 10.641], [9.712, 6.233, 18.644], [1.783, 9.236, 15.28], [5.414, 4.362, 16.528], [4.654, 9.437, 11.971], [0.608, 6.197, 15.793], [6.543, 2.315, 15.169], [0.546, 0.233, 12.883]]}, "run_times": ["melt and quench of 2 cells with the learned potential PET-MAD, 64 runs (163 atoms): 2,195 to 5,053 s each on 4 vCPUs (AMD EPYC, Intel Xeon).", "r²SCAN relaxation, 128 runs (163 atoms): 127 to 901 s each on 16 vCPUs (AMD EPYC, Intel Xeon).", "HSE06 single point, 4 runs (163 atoms): 440 to 866 s each on 16 vCPUs (AMD EPYC, Intel Xeon)."]}